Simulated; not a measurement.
{"formula": "SrNiGe2Si", "space_group": "I4mm", "property": "electric field gradients and quadrupole couplings", "method": {"name": "r²SCAN", "program": "our DFT code", "known_error": "In our tests on 74 crystals, 83 quadrupole couplings of various elements lay typically 10% from the measured ones, and within 25% four times in five, though small ones can be far off."}, "notes": ["The gradients are for atoms at rest. Vzz is the tensor's principal value of largest size. A coupling is the size of eQVzz/h, for the isotope's tabulated quadrupole moment Q (Stone, IAEA, INDC(NDS)-0833, 2021).", "The gradient at Ni is less sure than the known error says. In our repeats of gradients over 0.3 × 10²¹ V/m² that passed our other checks, our DFT code's and VASP's sizes differed by over a quarter at 17 of 48 sites of Ni and 12 of 44 of Ir, against 4% of all others."], "caution": "Some of these results are doubtful; see the notes after them.", "values": {"sites": {"Sr": {"Vzz_1e21_V_per_m2": 2.32, "asymmetry": 0.0, "isotope": "87Sr", "quadrupole_coupling_size_MHz": 17.1, "highest_NQR_line_MHz": 2.86}, "Ni": {"Vzz_1e21_V_per_m2": -1.99, "asymmetry": 0.0, "isotope": "61Ni", "quadrupole_coupling_size_MHz": 7.8, "highest_NQR_line_MHz": 3.9}, "Ge": {"Vzz_1e21_V_per_m2": 11.9, "asymmetry": 0.31, "Vzz_axis": "at right angles to c", "isotope": "73Ge", "quadrupole_coupling_size_MHz": 56.5, "highest_NQR_line_MHz": 9.35}, "Si": {"Vzz_1e21_V_per_m2": -3.11, "asymmetry": 0.0}}}, "structure": {"cell": {"a": 4.323, "c": 9.809}, "sites": [["Sr", "2a", 0, 0, 0], ["Ni", "2a", 0, 0, 0.3577], ["Ge", "4b", 0, 0.5, 0.2484], ["Si", "2a", 0, 0, 0.5909]], "relaxed_in": "r²SCAN", "starting_structure": "a calculated one from the Open Quantum Materials Database"}, "ground_state": {"method": "r²SCAN", "program": "our DFT code", "energy_above_hull_meV_per_atom": 90, "magnetic_order": "none"}, "notes_on_the_results": {"notes": ["By Löwdin's projections, Ge's p orbital along the axis of Vzz holds 0.75 electrons, and the two across it 0.99 each on average. These counts move charge from anions to cations, so they compare only between sites with like neighbours, and to about 0.03 electron. In our tests such counts followed large changes of a gradient, but not always those of about 10%.", "At Sr, Ni and Si, a coarser mesh of k-points may change the gradient by up to a quarter, or by 0.04 × 10²¹ V/m² where it is small."]}, "run_times": {"this_property": ["Our DFT code, r²SCAN single point with electric field gradients, 2 runs (5 atoms): 24 s (2,025 k-points) and 41 s (4,500 k-points) on 4 vCPUs (AMD EPYC).", "Our DFT code, r²SCAN single point (5 atoms, 972 k-points): 33 s on 4 vCPUs (Intel Xeon).", "Together these used 6.5 vCPU-minutes."]}}